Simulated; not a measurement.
{"formula": "InN", "space_group": "P6_3mc", "property": "the elastic constants, and the bulk, shear and Young's moduli", "method": {"name": "small strains, starting from the crystal as relaxed in revTPSS", "program": "VASP 6.6.1", "run_in": "revTPSS", "as_run": ["VASP strained the relaxed crystal, in revTPSS."], "in_general": "The cell is strained slightly along each independent direction, its atoms are relaxed, and the elastic constants are read from the stresses, in the ground state's own method and magnetic order. The moduli are Hill's means for a dense polycrystal at 0 K. They say how a perfect crystal gives at first, and nothing of when it yields or breaks. Our DFT code, VASP or ABINIT gives the forces and stresses, and our own scripts fit the constants to them. Outside our DFT code they also relax the atoms, and they correct VASP's stress for its cutoff."}, "notes": ["VASP strained the relaxed crystal, in revTPSS."], "structure": {"cell": {"a": 3.558, "c": 5.73}, "sites": [["In", "2b", "1/3", "2/3", 0], ["N", "2b", "1/3", "2/3", 0.3797]], "relaxed_in": "revTPSS", "starting_structure": "a measured one from the Crystallography Open Database"}, "values": {"bulk_modulus_in_GPa": 131, "shear_modulus_in_GPa": 48, "Young's_modulus_in_GPa": 129}, "notes_on_the_results": {"notes": ["Elastic constants in GPa (atoms relaxed under strains of about 2%, x along a and y in the plane of a and b): C₁₁ = 202, C₁₂ = 105, C₁₃ = 89.6, C₃₃ = 204, C₄₄ = 43.4.", "A polycrystal, by Hill's mean: bulk modulus 131 GPa, shear modulus 48.3 GPa, Young's modulus 129 GPa, Poisson's ratio 0.34."]}, "run_times": {"this_calculation": ["The learned potential PET-OMat, finite-difference Hessian to precondition DFT's relaxation, 4 runs (4 atoms): 9 s each on 4 vCPUs (AMD EPYC), summing to 36 s.", "VASP, revTPSS relaxation in a fixed cell for the elastic constants, 2 runs (4 atoms, 5,733 k-points, 3 steps): 4.2 min each on 16 vCPUs (AMD EPYC).", "VASP, revTPSS relaxation in a fixed cell for the elastic constants, 2 runs (4 atoms, 5,733 k-points, 3 steps): 11 min each on 32 vCPUs.", "Together these used 14 vCPU-hours."]}}